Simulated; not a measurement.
{"material": "Hf₂Ga on AlGaN₂(000-1)", "family": "contacts to nitride semiconductors", "design": {"semiconductor": "AlGaN2", "face": "(000-1)", "contact": "Hf2Ga"}, "name": "Hf₂Ga on AlGaN₂(000-1)", "semiconductor": "AlGaN2", "semiconductor_face": "(000-1)", "contact": "Hf2Ga", "contact_structure": "relaxed from COD 1524524", "contact_space_group": "I4/mcm", "spin": "none, so any magnetic order is left out", "terminating_element": null, "segregated_element": null, "method": "Periodic cells of alternating semiconductor and contact, each with two interfaces and its own orientation of the contact, which takes the strain. The learned potential PET-MAD chose each cell's endings and arrangement. Our DFT code then relaxed all but the semiconductor's middle in r²SCAN (PAW, 480 eV). A barrier joins r²SCAN's Fermi level to the bulk's HSE06 band edges through the electrostatic potential in that middle, with spin–orbit coupling in the valence edge. It is the named face's, and the interface energy is the mean of that face's and the opposite one's. The interface energy is against the bulk semiconductor and the strained contact, whose strain energy is the learned potential's, at the chemical potentials given, which are in the middle of any range that is left free, and against the pure element for any added atoms. That with no reservoir has each cell at the potentials that favour it least, of those that the two crystals allow with the difference between the two mixed elements held as given. A relaxation has settled once its forces are under 0.12 eV/Å and the next step promises under 0.03 eV, or once they are under 0.35 eV/Å and two steps have gained under 0.03 eV.", "check_against_measurements": {"summary": "This method failed its comparison with measurements on such contacts. Against published electron barriers of 13 contacts on GaN and AlN, it was 1.16 eV off (root mean square), though studies of n-type and p-type layers differ by more than that among themselves. Within one study, the difference between two contacts was 1.00 eV off, which is worse than the 0.42 eV of predicting none. AlGaN₂, BN, most compounds and interface energies are unchecked. That comparison came before the search was made to favour stoichiometric faces, and a rerun of most of its cases was still worse than predicting none. The calculated gaps of GaN and AlN are 3.15 and 5.61 eV, against a measured 3.43 (Liu et al., MRS Proceedings) and 6.02 (Physical Review B 82, 075208, 2010). So these values are this method's, and aren't known to be a real contact's.", "properties": {}}, "notes": ["across this face the ordered alloy is a stack of pure planes, and each face is tried with only three of its four endings, so which parent compound's layer the contact meets, and a surplus of up to a plane, needn't be a preference", "on this polar face the barrier is rough, as the potential's slope in the semiconductor's middle is followed in a straight line to the face", "every interface is clean and at 0 K; the search lets the outer 3 to 4 Å of each crystal mix, which for a reactive metal can take up most or all of the contact, as that may be only 11 Å thick", "the search is short and can miss the lowest arrangement, and the barriers have no image lowering or band bending", "the k-mesh is shifted to leave out the zone's centre, so states at a band's very edge aren't sampled; a negative barrier means that the Fermi level lies in the band, and its size is rough", "VASP supplied the band edges' small steps from the k-mesh to the true extrema, and the spin–orbit shift", "the two mixed elements' chemical potentials differ as the energies of formation of AlN and GaN do, or as nearly as the contact allows", "in choosing the cells, any more or less N than a stoichiometric face has was priced at whichever end of the semiconductor's range of chemical potentials favours it least", "AlGaN₂ is an ordered crystal, which stands for the alloy with equal parts", "the search could add or remove outer atoms, so the element that meets the contact needn't be the one that usually ends this face"], "caution": "Some of these results are doubtful; see the notes after them.", "electron_barrier_eV": 2.46, "hole_barrier_eV": 1.73, "hse06_band_gap_eV": 4.18, "interface_energy_J_per_m2": -2.32, "interface_energy_with_no_reservoir_J_per_m2": -0.91, "values_are": "means over the cells", "cells_without_a_result": 0, "barrier_standard_error_eV": 0.27, "barrier_standard_error_is": "from the 0.27 eV by which such a contact's cells usually scatter", "chemical_potentials_against_the_elements_eV": {"Al": -2.6, "Ga": -0.65, "N": -0.65, "Hf": -0.38}, "cells": [{"contact_face": "(110)", "contact_strains_percent": [3.4, -0.1], "area_angstrom2": 25.7, "formula": "Al10Ga18Hf16N27", "electron_barrier_eV": 2.46, "hole_barrier_eV": 1.73, "interface_energy_J_per_m2": -2.32, "rough_electron_barrier_at_the_opposite_face_eV": 1.1, "depth_of_the_deepest_atom_whose_bonding_differs_from_the_bulks_angstrom": 5.1, "k_mesh": [6, 6, 1], "largest_force_eV_per_angstrom": 0.06, "relaxation_settled": true, "thickest_mixed_layer_angstrom": 1.4, "contact_atoms": 22, "contact_atoms_over_3.6_angstrom_from_the_semiconductors": 10, "structure_from_the_learned_potential": {"lattice_angstrom": [[4.718, 2.724, 0.0], [-4.718, 2.724, 0.0], [-2.483, -0.249, 38.034]], "species": ["Hf", "Ga", "Ga", "Hf", "Hf", "Hf", "N", "N", "N", "Hf", "Hf", "N", "N", "N", "Ga", "Ga", "Ga", "Al", "Al", "Al", "N", "N", "N", "Ga", "Ga", "Ga", "N", "N", "N", "Al", "Al", "Al", "N", "N", "N", "Ga", "Ga", "Ga", "N", "N", "N", "Al", "Al", "Al", "N", "N", "N", "Ga", "Ga", "Ga", "N", "N", "N", "Al", "N", "N", "N", "Hf", "Hf", "Hf", "Ga", "Ga", "Hf", "Hf", "Hf", "Hf", "Ga", "Ga", "Hf", "Hf", "Hf"], "cartesian_positions_angstrom": [[3.904, 3.126, -15.784], [1.599, 1.665, -15.064], [-0.668, 3.136, -15.019], [1.63, 4.464, -13.384], [-1.614, 4.45, -12.807], [0.083, 1.67, -12.799], [1.574, 2.84, -11.75], [-1.477, 2.635, -11.721], [-0.081, 5.352, -11.702], [0.024, 3.642, -10.356], [3.111, 3.655, -10.353], [3.255, 1.878, -9.059], [-0.113, 1.877, -9.056], [1.571, 4.411, -9.057], [0.076, 0.064, -7.981], [-1.651, 2.788, -7.979], [1.573, 2.615, -7.978], [-1.579, 2.728, -5.389], [0.01, 0.004, -5.39], [1.575, 2.714, -5.386], [-3.144, 3.631, -4.817], [-1.572, 0.907, -4.839], [0.001, 3.631, -4.839], [-3.145, 3.632, -2.846], [-1.573, 0.908, -2.846], [0.0, 3.632, -2.846], [-1.573, 2.724, -2.178], [0.0, 0.0, -2.178], [1.573, 2.724, -2.178], [-1.573, 2.724, -0.286], [0.0, 0.0, -0.286], [1.573, 2.724, -0.286], [-3.145, 3.632, 0.286], [-1.573, 0.908, 0.286], [0.0, 3.632, 0.286], [-3.145, 3.632, 2.252], [-1.573, 0.908, 2.252], [0.0, 3.632, 2.252], [-1.573, 2.724, 2.919], [0.0, 0.0, 2.919], [1.573, 2.724, 2.919], [-1.571, 2.724, 4.809], [0.001, 0.0, 4.806], [1.574, 2.725, 4.816], [-3.141, 3.629, 5.386], [-1.572, 0.913, 5.387], [-0.003, 3.63, 5.387], [-0.006, 3.695, 7.342], [-1.516, 0.884, 7.34], [-3.198, 3.596, 7.341], [1.574, 2.724, 7.949], [-4.72, 2.725, 8.058], [-1.573, 2.727, 8.042], [1.578, 2.721, 9.754], [2.908, 1.914, 10.79], [1.599, 4.296, 10.748], [0.199, 1.974, 10.756], [-1.574, 2.731, 10.117], [-0.005, 5.461, 11.277], [1.543, 2.782, 12.48], [-0.866, 1.433, 13.705], [-3.18, 2.858, 13.703], [-0.753, 4.157, 14.524], [0.772, 1.579, 16.035], [2.238, 4.117, 16.033], [-0.835, 4.191, 17.484], [-3.195, 2.842, 18.346], [-0.843, 1.464, 18.349], [1.509, 2.841, 19.26], [-1.572, 2.91, 20.657], [4.644, 2.749, 20.662]]}, "structure_relaxed_in_r2scan": {"lattice_angstrom": [[4.718, 2.724, 0.0], [-4.718, 2.724, 0.0], [-2.514, -0.243, 37.923]], "species": ["Hf", "Ga", "Ga", "Hf", "Hf", "Hf", "N", "N", "N", "Hf", "Hf", "N", "N", "N", "Ga", "Ga", "Ga", "Al", "Al", "Al", "N", "N", "N", "Ga", "Ga", "Ga", "N", "N", "N", "Al", "Al", "Al", "N", "N", "N", "Ga", "Ga", "Ga", "N", "N", "N", "Al", "Al", "Al", "N", "N", "N", "Ga", "Ga", "Ga", "N", "N", "N", "Al", "N", "N", "N", "Hf", "Hf", "Hf", "Ga", "Ga", "Hf", "Hf", "Hf", "Hf", "Ga", "Ga", "Hf", "Hf", "Hf"], "cartesian_positions_angstrom": [[3.894, 3.091, -15.749], [1.588, 1.639, -15.044], [-0.699, 3.1, -14.99], [1.62, 4.439, -13.414], [-1.61, 4.432, -12.794], [0.071, 1.657, -12.792], [1.569, 2.848, -11.729], [-1.445, 2.629, -11.656], [-0.115, 5.35, -11.632], [0.026, 3.635, -10.337], [3.107, 3.651, -10.337], [3.251, 1.876, -8.981], [-0.108, 1.875, -8.975], [1.572, 4.418, -8.99], [0.065, 0.051, -7.957], [-1.641, 2.777, -7.954], [1.573, 2.623, -7.954], [-1.582, 2.728, -5.395], [0.01, 0.005, -5.397], [1.572, 2.714, -5.394], [-3.145, 3.632, -4.799], [-1.572, 0.907, -4.825], [-0.0, 3.632, -4.825], [-3.145, 3.632, -2.846], [-1.573, 0.908, -2.846], [0.0, 3.632, -2.846], [-1.573, 2.724, -2.178], [0.0, 0.0, -2.178], [1.573, 2.724, -2.178], [-1.573, 2.724, -0.286], [0.0, 0.0, -0.286], [1.573, 2.724, -0.286], [-3.145, 3.632, 0.286], [-1.573, 0.908, 0.286], [0.0, 3.632, 0.286], [-3.145, 3.632, 2.252], [-1.573, 0.908, 2.252], [0.0, 3.632, 2.252], [-1.573, 2.724, 2.919], [0.0, 0.0, 2.919], [1.573, 2.724, 2.919], [-1.572, 2.724, 4.812], [0.001, -0.001, 4.822], [1.574, 2.724, 4.82], [-3.137, 3.632, 5.38], [-1.574, 0.916, 5.38], [-0.004, 3.625, 5.382], [-0.006, 3.685, 7.352], [-1.521, 0.889, 7.348], [-3.186, 3.599, 7.348], [1.575, 2.724, 7.957], [-4.716, 2.725, 8.016], [-1.572, 2.724, 8.053], [1.584, 2.717, 9.773], [2.929, 1.909, 10.775], [1.588, 4.296, 10.767], [0.2, 1.954, 10.754], [-1.578, 2.72, 10.136], [-0.02, 5.458, 11.311], [1.514, 2.81, 12.53], [-0.877, 1.437, 13.676], [-3.192, 2.854, 13.688], [-0.776, 4.128, 14.476], [0.737, 1.588, 15.982], [2.195, 4.12, 15.966], [-0.876, 4.189, 17.419], [-3.244, 2.832, 18.276], [-0.883, 1.467, 18.286], [1.476, 2.83, 19.201], [-1.627, 2.898, 20.598], [4.595, 2.739, 20.596]]}}], "notes_on_the_results": {"notes": ["in cell 1 one or more of the contact's atoms have at least four N neighbours, as in their nitride, which the mixed layer's thickness can miss; the barrier is that of this reacted interface", "a negative interface energy may mean that the two crystals gain by reacting, or may come from where a free chemical potential was put in its range. The barrier is that of the arrangements found, and another search could give a different one", "the search could add or remove atoms at the chemical potentials given, as if from a reservoir, and the interface energy includes what that gained; had the two crystals been their only source, with pure elements left over or the alloy's proportions shifted, the same cells would give −0.91 J/m², or less if those elements reacted in turn"]}, "run_times": ["structure search with the learned potential PET-MAD, 6 runs (71 to 170 atoms): 479 to 882 s each on 16 vCPUs (AMD EPYC).", "r²SCAN relaxation in our DFT code (71 atoms): 224 s on 16 vCPUs (Intel Xeon).", "r²SCAN single point in our DFT code (71 atoms): 594 s on 16 vCPUs (Intel Xeon)."]}